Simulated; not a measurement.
{"formula": "KLi3B4O8", "space_group": "R-3", "property": "Bader charges", "method": {"name": "r²SCAN, with Bader's analysis of the density", "program": "our DFT code", "known_error": "In our tests on over 100 crystals, our DFT code's and VASP's mean charges of an element differed by 0.01 e in the median, and by about 0.3 e at most, in perchlorates, where our DFT code's match a calculation with all the electrons."}, "notes": ["A Bader charge is not an oxidation state: in a salt it's usually smaller, and in an alloy it also counts how the atoms share the space.", "Our own script averages the atoms' charges, and gives any maximum of the density on a bond between two like atoms of a non-metal or metalloid to those atoms.", "The remaining notes are on the crystal's structure and ground state.", "The gap in r²SCAN is typically 20 to 30% too narrow, by our tests."], "values": {"mean_charges_e": {"K": 0.85, "Li": 0.9, "B": 2.42, "O": -1.66}, "mean_basin_volumes_Å3": {"K": 19.1, "Li": 3.2, "B": 1.4, "O": 15.6}}, "structure": {"cell": {"a": 9.192, "c": 19.75}, "sites": [["K", "3a", 0, 0, 0], ["K", "6c", 0, 0, 0.3252], ["Li", "3b", 0, 0, 0.5], ["Li", "6c", 0, 0, 0.1685], ["Li", "18f", 0.0205, 0.4072, 0.7176], ["B", "18f", 0.0034, 0.5949, 0.4207], ["B", "18f", 0.0106, 0.5047, 0.1662], ["O", "18f", -0.0004, 0.7833, 0.5346], ["O", "18f", 0.005, 0.5076, 0.3669], ["O", "18f", 0.0518, 0.8158, 0.1138], ["O", "18f", 0.047, 0.2285, 0.2156]], "relaxed_in": "r²SCAN", "starting_structure": "a measured one from the Crystallography Open Database"}, "ground_state": {"method": "r²SCAN", "program": "our DFT code", "energy_above_hull_meV_per_atom": 0, "magnetic_order": "none"}, "run_times": {"this_property": ["Our DFT code, r²SCAN single point with Bader charges (48 atoms, 80 k-points): 33 s on 16 vCPUs (AMD EPYC)."]}}